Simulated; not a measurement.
{"formula": "Rb2KUS4", "space_group": "P2/m", "property": "refractive index and optical absorption", "method": {"name": "r²SCAN+rVV10 by independent particles, moved to HSE06's gap, without excitons, local fields, phonons or spin–orbit coupling", "program": "dft", "known_error": "We have no test on magnets, and in our tests on 54 other crystals with direct gaps over 1.2 eV, it missed the refractive index measured below the gap by 3% on average."}, "notes": ["Spin–orbit coupling, which is left out, splits a partly filled f shell, and may change the gap and this spectrum markedly.", "The onsets share the error of HSE06's gap. We have no test on such magnets, and in our tests on four magnetic dioxides of actinides HSE06 missed the measured gap by 0.3 eV on average.", "The remaining notes are on the crystal's structure and ground state.", "A partly filled 5f shell has several states in r²SCAN, and a calculation can end in one that is up to 0.1 eV per atom above the lowest, with another gap and another ranking of the magnetic orders.", "The ground state's moments on uranium are the spins alone, without the orbital moments that spin–orbit coupling brings. The real moments on uranium, and their order, may be quite different, or they may vanish.", "r²SCAN puts the filled 5f levels of uranium too high and the empty ones too low, so the real gap may be much wider than r²SCAN's.", "With spin–orbit coupling a gap in r²SCAN+rVV10 is usually too narrow, so it needn't be nearer the real one than the gap without.", "r²SCAN+rVV10 can choose the wrong magnetic order, or give one to a crystal that really has none."], "caution": "Some of these results are doubtful; see the notes after them.", "structure": {"cell": {"a": 7.584, "b": 4.189, "c": 7.862, "beta": 108.01}, "sites": [["Rb", "1a", 0, 0, 0], ["Rb", "1e", 0.5, 0.5, 0], ["K", "1f", 0, 0.5, 0.5], ["U", "1g", 0.5, 0, 0.5], ["S", "2m", 0.2915, 0, 0.6959], ["S", "2n", 0.3021, 0.5, 0.3081]], "relaxed_in": "r²SCAN+rVV10", "starting_structure": "a calculated one from the Alexandria database"}, "values": {"refractive_index_at_long_wavelengths": 2.09, "electronic_permittivity": 4.36, "refractive_index_at_589_nm": 2.21, "refractive_index_at_589_nm_by_polarisation": {"at 53° from a": 2.04, "along b": 2.25, "at 35° from c": 2.33}, "birefringence_at_long_wavelengths": 0.224, "birefringence_at_589_nm": 0.289, "abbe_number": null, "onset_of_direct_absorption_at_1_per_μm_eV": 2.74, "onset_above_band_gap_eV": 0.51, "onset_of_direct_absorption_at_10_per_μm_eV": 3.34, "direct_absorption_at_589_nm_per_μm": 0, "efficiency_of_an_ideal_solar_cell_0.5_μm_thick_by_direct_absorption_percent": 6.3}, "ground_state": {"method": "r²SCAN+rVV10", "program": "dft", "energy_above_hull_meV_per_atom": 25, "magnetic_order": "antiferromagnetic"}, "notes_on_the_results": {"notes": ["Every transition is moved up by 1.20 eV, which makes the least direct gap 2.34 eV, as in HSE06. The band gap in HSE06 is 2.23 eV, and without phonons nothing is absorbed between the two.", "The transition across r²SCAN+rVV10's least direct gap is forbidden or nearly so: its Kane energy 2|p|²/m is under 0.01 eV. The first transition at that point whose mean Kane energy is 1 eV or more lies 2.72 eV higher.", "Direct absorption that is under 1 per μm, but can still matter in a thick piece, begins at the least direct gap of 2.34 eV.", "Some polarisation reaches 1 per μm at 2.71 eV, and at 3.22 eV all of them do, a spread of 0.51 eV. The first polarisation lies at 34° from c and the last at 48° from c, 81° apart.", "Up to 9 eV, the mean ε₂, smoothed by 0.1 eV, has peaks of 3.1 at 3.9 eV, 5.8 at 5.4 eV and 5.2 at 6.2 eV.", "The mean index rises by 0.1304 from 656 to 486 nm, for an Abbe number of 9.3, which doesn't count, since the crystal absorbs at or near those wavelengths.", "Sunlight (AM1.5G) offers 10.1 mA/cm² above the band gap of 2.23 eV, of which a film 500 nm thick on a mirror, with no reflection at its front, absorbs 3.6 by direct transitions. With only the radiative loss of a perfect absorber with that gap, a film's efficiency would be 6.3%. That is as uncertain as the absorption near the edge.", "The shift exceeds the gap that it corrects, so the strength of the absorption near the edge is uncertain. Where that absorption is strong, the index is uncertain too, even at long wavelengths. In a magnet one shift for all transitions is crude, and those within an ion's own shell, which colour many such crystals, are missing. With uranium, spin–orbit coupling could lower the edge by anything from almost nothing to about 1.2 eV, and no value from this spectrum is corrected for that. If p, d or f levels of uranium form a band edge, spin–orbit coupling mixes them, which can brighten a weak or forbidden transition, though not one that parity forbids, and can shrink the spread between polarisations. r²SCAN+rVV10 misplaces the f levels of uranium, so the transitions from or to them are unreliable."]}, "run_times": {"this_property": ["HSE06 single point with band energies, 2 runs (16 atoms, 20 k-points, bands at 6 k-points, spin-polarised): 8.0 to 11 min each on 16 vCPUs (Intel Xeon).", "PBEsol+U single point, 2 runs (16 atoms, 6 k-points, spin-polarised): 11 to 20 s each on 4 vCPUs (Intel Xeon).", "PBEsol+U search for the lowest filling of the orbitals (16 atoms, 6 k-points, spin-polarised, light settings): 14 s on 4 vCPUs (Intel Xeon).", "r²SCAN+rVV10 single point with independent-particle optics, 2 runs (16 atoms, 90 k-points, spin-polarised): 72 s (1 k-point for the optics, 50 empty bands) and 14 min (108 empty bands, k·p interpolation between the k-points) on 16 vCPUs (Intel Xeon).", "Together these used 9.0 vCPU-hours."]}}